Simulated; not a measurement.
{"formula": "MnTaO3F", "space_group": "P-1", "property": "dielectric response", "method": {"name": "r²SCAN+U (U = 1.7 eV on Mn) finite displacements for the vibrations and the Born charges, by forces and Berry phases, and HSE06 perturbation theory for the electronic permittivity, at 0 K, in its magnetic order", "program": "dft", "known_error": "In our tests of this method on magnetic insulators in which HSE06 gave a value, most of them with a U, the electronic permittivity was typically 5% from the measured one (12 crystals, whose mean errors reached 10%), and the static one typically 7% (15, many measured at room temperature, whose mean errors reached 21%)."}, "notes": ["The indices and the reflectance, at normal incidence, hold well below the gap and above the vibrations, and the polarisability is by Clausius and Mossotti's relation. A single permittivity is a mean over directions, and the single index and the reflectance follow from the mean electronic permittivity. The principal indices are listed lowest first, and the birefringence is their spread.", "Tensors have x along a and y in the plane of a and b, and a Born tensor is that of the atom at its site's listed position, with a row for each direction of the field. An element's sites are numbered in the structure's order.", "The listed frequencies are harmonic, at Γ and transverse, with each degenerate set given once. Stability away from Γ wasn't calculated.", "The values leave out spin–orbit coupling.", "The remaining notes are on the crystal's structure and ground state.", "In our tests on oxides of divalent Mn or Ni, the gap in r²SCAN with a U was mostly too narrow, by up to 1.8 eV.", "r²SCAN+U can choose the wrong magnetic order, or give one to a crystal that really has none."], "caution": "Some of these results are doubtful; see the notes after them.", "structure": {"cell": {"a": 3.722, "b": 6.509, "c": 6.86, "alpha": 68.96, "beta": 89.99, "gamma": 90.02}, "sites": [["Mn", "2i", 0.2467, 0.3648, 0.2012], ["Ta", "2i", 0.2505, 0.1624, 0.7851], ["O", "2i", 0.2508, 0.4021, 0.8818], ["O", "2i", 0.2496, 0.9231, 0.1381], ["O", "2i", 0.2504, 0.2995, 0.509], ["F", "2i", 0.2506, 0.849, 0.7606]], "relaxed_in": "r²SCAN+U (U = 1.7 eV on Mn)", "starting_structure": "a calculated one from the Open Quantum Materials Database"}, "values": {"static_permittivity": 17.5, "electronic_permittivity": 3.54, "ionic_permittivity": 14.0, "refractive_index": 1.88, "principal_refractive_indices": [1.82, 1.888, 1.933], "birefringence": 0.113, "reflectance_below_the_gap": 0.094, "electronic_polarisability_Å3_per_formula_unit": 8.49, "static_permittivity_tensor": [[23.9, -0.7, -0.2], [-0.7, 20.1, 1.05], [-0.2, 1.05, 8.55]], "electronic_permittivity_tensor": [[3.57, 0, 0], [0, 3.35, 0.12], [0, 0.12, 3.7]], "born_charges_e": [{"site": "Mn", "mean": 2.65, "tensor": [[2.51, 0, -0.01], [-0.01, 2.5, 0.19], [0, 0.27, 2.95]]}, {"site": "Ta", "mean": 5.5, "tensor": [[6.19, 0, 0], [0, 5.1, 0.21], [0, 0.22, 5.22]]}, {"site": "O1", "mean": -2.22, "tensor": [[-1.68, 0.01, 0.01], [0.01, -3.18, -0.77], [0.01, -0.79, -1.81]]}, {"site": "O2", "mean": -2.6, "tensor": [[-4.75, 0, 0], [0, -1.3, 0.46], [0, 0.41, -1.73]]}, {"site": "O3", "mean": -1.88, "tensor": [[-0.91, 0, 0], [0, -0.89, -0.07], [-0.01, 0.12, -3.85]]}, {"site": "F", "mean": -1.46, "tensor": [[-1.37, 0, 0], [-0.01, -2.22, -0.01], [0, -0.25, -0.79]]}], "infrared_active_frequencies_cm-1": [75, 121, 172, 206, 213, 215, 263, 276, 320, 397, 415, 437, 616, 658, 920], "permittivity_that_each_adds": [3.1, 4.32, 0.29, 1.1, 1.29, 0.71, 0.01, 0.61, 0.06, 0.76, 0.09, 0.35, 0.76, 0.33, 0.2], "other_optical_frequencies_cm-1": [81, 93, 117, 117, 130, 166, 203, 241, 254, 286, 309, 328, 383, 390, 481, 712, 721, 931], "highest_polar_longitudinal_frequency_cm-1": 1009}, "ground_state": {"method": "r²SCAN+U", "program": "dft", "energy_above_hull_meV_per_atom": 44, "magnetic_order": "antiferromagnetic"}, "notes_on_the_results": {"notes": ["Those differ slightly, which adds to the error of any difference between the runs, and can by itself fail a check.", "Perturbation theory here doesn't take r²SCAN with spin, so the electronic permittivity is HSE06's, on the same structure. The field's k-mesh was a little too coarse. So HSE06's response is corrected by half of the change that PBEsol+U shows from that mesh to a converged one, since HSE06's electronic permittivity changed by about that share in our tests. Uncorrected, the mean electronic permittivity is 3.51.", "Of the 14.0 that the ions add to the mean permittivity, 4.32 comes from the vibration at 121 cm⁻¹ (kinetic energy 70% Mn and 17% O), 3.10 from that at 75 cm⁻¹ (80% Mn and 16% Ta) and 1.29 from that at 213 cm⁻¹ (50% O and 39% F). The polar vibrations' mean frequency, weighted by what each adds and taken over inverse squares, is 122 cm⁻¹.", "The lowest optical vibration's kinetic energy is 80% Mn and 16% Ta, and the highest one's 93% O.", "The structure's symmetry forbids piezoelectricity.", "For comparison, the crystal was relaxed again and calculated wholly in PBEsol, with a U of 3.9 eV on Mn. Its volume there is 0.1% larger. Its gap on the k-mesh is then 3.30 eV. That gives a mean electronic permittivity of 3.97 and a static one of 19.5, with the lowest vibration at 70 cm⁻¹. That relaxation, and any run in PBEsol with phonons or Berry phases, count in this record's times, but not in its values.", "The remaining notes are on the crystal's structure and ground state.", "The crystal's structure is within 0.1 Å of space group P2_1/m."]}, "run_times": {"this_property": ["r²SCAN+U finite-difference Γ-point phonons with their ground state (24 atoms, 36 k-points, spin-polarised): 4.8 min on 16 vCPUs (AMD EPYC).", "r²SCAN+U single point with Berry-phase polarisation, 37 runs (24 atoms, 36 k-points, spin-polarised): 8 to 38 s each on 16 vCPUs, summing to 11 min.", "HSE06 single point (24 atoms, 8 k-points, spin-polarised): 15 s on 16 vCPUs (AMD EPYC).", "HSE06 DFPT permittivity and Born charges with their ground state (24 atoms, 8 k-points, spin-polarised): 29 min on 16 vCPUs (Intel Xeon).", "PBEsol+U single point, 3 runs (24 atoms, spin-polarised): from 6 s (36 k-points) to 53 s (150 k-points) on 16 vCPUs, summing to 94 s.", "PBEsol+U single point with band energies, 6 runs (24 atoms, 150 k-points, spin-polarised): from 12 s (bands at 15 k-points) to 65 s (bands at 60 k-points) on 16 vCPUs, summing to 3.4 min.", "PBEsol+U DFPT permittivity and Born charges with their ground state (24 atoms, 8 k-points, spin-polarised): 50 s on 16 vCPUs (AMD EPYC).", "PBEsol+U DFPT permittivity and Born charges with their ground state (24 atoms, 36 k-points, further k-points of its own for the field's response, spin-polarised): 33 s on 16 vCPUs (AMD EPYC).", "PBEsol+U relaxation (24 atoms, 36 k-points, spin-polarised, 6 steps): 12 s on 16 vCPUs (AMD EPYC).", "PBEsol+U DFPT Γ-point phonons, permittivity and Born charges with their ground state (24 atoms, 36 k-points, further k-points of its own for the field's response, spin-polarised): 94 s on 16 vCPUs (AMD EPYC).", "Together these used 14 vCPU-hours."]}}